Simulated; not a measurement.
{"subject": "4H-SiC with Bi on 0.781% of the Si sites (3.8×10²⁰ cm⁻³)", "series": ["Dopants on 0.781% of the Si sites of 4H-SiC (3.8×10²⁰ cm⁻³)", "Bi on Si in 4H-SiC"], "host": {"name": "4H-SiC", "space_group": "P6_3mc", "conventional_vectors_ang": {"a": [1.539, -2.665, 0.0], "b": [-3.078, 0.0, 0.0], "c": [0.0, 0.0, -10.077]}, "about": "Its lattice was relaxed beforehand in our DFT code, with r²SCAN.", "conduction_edge_at": "M", "valence_edge_at": "Γ"}, "cell": {"about": "One neutral dopant in a periodic cell with the undoped lattice, so the dopants form an ordered array, all of them substitutional, with no pairs, clusters or compensating defects. It doesn't show whether so much can be dissolved, or how much of it would be active in a real sample. In particular, one neutral dopant can't form a negative DX centre by taking another's electron.", "formula": "Si127C128Bi", "nearest_dopants_apart_ang": 12.3, "vectors_ang": [[12.311, 0.0, 0.0], [-6.156, 10.662, 0.0], [0.0, 0.0, 20.154]]}, "structure": {"method": "r²SCAN in VASP 6.6.1 (our patched build), on a k-mesh of 3×3×3, through Γ, with our own optimiser. PBEsol first relaxed 12 starts with no symmetry in a cell of 72 atoms: the dopant on each of the 2 distinct sites, and on the best one or two, with its neighbours moved out or in, with a bond broken in either of two ways, and shaken. r²SCAN then relaxed the lowest few there, each with the symmetry that it nearly had, and the best once more with no symmetry and a bond stretched. The lowest, and up to three others that might be lower at this concentration, were then relaxed in this cell. A form with less symmetry is taken only if it's lower by about 0.03 eV. In r²SCAN, a dopant whose valence differs from the replaced atom's began with a moment, and unless one is given lost it, or was lower without it. A hybrid's own relaxation, which wasn't run, might trap a carrier that this leaves free.", "site": "Si 2a, beside 4 C (quasi-cubic)", "point_group": "3m", "keeps_the_site's_symmetry": true, "dopant's_move_ang": 0.02, "bonds_ang": ["C 2.190", "C 2.190", "C 2.190", "C 2.207"], "moment_bohr_magnetons": 0.75, "the_replaced_atom's_bonds_ang": ["C 1.883", "C 1.883", "C 1.883", "C 1.889"], "atoms_near_the_dopant_ang": ["Bi 0.000 0.000 0.000", "C 0.000 -2.056 -0.756", "C -1.780 1.028 -0.756", "C 1.780 1.028 -0.756", "C 0.000 0.000 2.207", "C 0.000 0.000 -3.141", "Si -1.576 2.719 -0.031", "Si 1.567 -2.724 -0.031", "Si 3.143 0.005 -0.031", "Si 1.576 2.719 -0.031", "Si -3.143 0.005 -0.031", "Si -1.567 -2.724 -0.031", "Si -1.570 -0.906 2.578", "Si 1.570 -0.906 2.578", "Si 0.000 1.813 2.578", "Si 0.000 -1.833 -2.599", "Si -1.588 0.917 -2.599", "Si 1.588 0.917 -2.599", "C -1.536 2.662 1.867", "C 1.537 -2.661 1.867", "C 3.073 -0.001 1.867", "C 1.536 2.662 1.867", "C -3.073 -0.001 1.867", "C -1.537 -2.661 1.867", "C 3.074 -1.775 -0.657", "C 0.000 3.550 -0.657", "C -3.074 -1.775 -0.657"], "other_forms": [{"energy_over_it_eV": 0.09, "site": "Si 2b, beside 4 C (hexagonal)", "point_group": "3m", "keeps_the_site's_symmetry": true, "dopant's_move_ang": 0.0, "bonds_ang": ["C 2.144", "C 2.144", "C 2.144", "C 2.151"]}], "notes": ["Another site or form lies close, and the other methods might prefer it."]}, "lattice_strain": {"method": "r²SCAN in VASP 6.6.1 (our patched build): the doped cell's stress, less the undoped cell's and corrected for the plane waves' cutoff and the forces left on its atoms, over the host's stiffness. This is the strain that would free the cell, to first order, averaged over the dopant's orientations. It includes the free carriers' own effect. The bands below are at the undoped lattice, and the gap's further change is the undoped host's under this strain, in r²SCAN.", "known_error": "Against measured lattices, for 17 dopants in Si, Ge, diamond, GaAs, GaSb and two oxides, the median error in the strain over the dopants' density was 0.25 Å³, or 9%, with every sign right, which passed our check. In those oxides, Nb's in SrTiO₃ was 1% too large, and Sn's in In₂O₃ 37% too small. It has no layered host.", "mean_linear_strain_percent": 0.187, "by_axis_percent": {"across c": 0.182, "along c": 0.198}, "linear_strain_over_the_dopants'_density_ang3": 4.96, "gap's_further_change_eV": -0.004}, "bands": {"method": "Each method is a self-consistent run in VASP 6.6.1 (our patched build) on the structure above, with a Gaussian smearing of 0.08 eV and no spin–orbit coupling. Our own script unfolds its orbitals by projecting them on the host's Bloch states. A doped cell's band edge is where most of the weight of the host's edge state has gone, so the dopant's own states may lie in the gap beyond it. Where the dopant splits degenerate states, an edge or valley is the mean of those that fold onto one k-point of the cell. Changes are from the same cell with no dopant, and an edge's own shift is against the mean potential at the cores of the host's atoms beyond the dopant's neighbours. A share on an atom is that of the weight within all the atoms' spheres. Carriers count as free where over half of their orbital (or 35%, if that gives a whole number of them) lies on the host's few states nearest the edge, or nearly all on its nearest dozen, and the edge itself holds some. Two filled orbitals that share one such state evenly count as one. The plane waves reach 430 eV, with the PAW files Bi_d_GW, C_GW and Si_GW. Levels are from the doped cell's valence edge, and their ranges are over the k-points that were run. The dopant's own are the states with over a quarter of their weight on it, within the energies that were looked at. For these levels, an edge that isn't well defined is taken as the undoped cell's, aligned by the potential at the cores, or, in a cell with no free carriers or partly filled band, as its lowest empty level, if that is higher.", "known_error": "Which of a dopant's carriers are bound, and its own levels, weren't checked against measurements, and one dopant in a cell can't be a mixture of charge states. Mo on 6.25% of In₂O₃'s In sites has no free electrons here in HSE06, though measured Mo-doped films have 2 to 5×10²⁰ cm⁻³. In our tests on F in ZnO and Al in Si, a cutoff of 620 eV with finer grids moved the meta-GGAs' change of gap, Fermi level and mass by at most 1%. For Al in 54 atoms of Si, a finer k-mesh moved HSE06's by 3%, 1% and under 1%. The array's shape matters. For 147 dopants in two shapes of cell, scaled to one concentration, r²SCAN's change of gap differed by a median of 0.012 eV (28% of it), and for one in ten by over 0.04 eV, or more than its own size.", "r²SCAN, a meta-GGA": {"k_mesh": "3×3×3, through Γ", "spin": "It was started with a moment, and the array's moments are all parallel. An edge's level is the two spins' mean.", "outcome": "It gives no free carriers to the host's bands. The Fermi level lies in a partly filled band of the dopant's own making.", "moment_bohr_magnetons": {"cell": 0.75, "in_the_dopant's_sphere": 0.1, "in_its_neighbours'": 0.25}, "undoped_gap_eV": 2.605, "gap_change_eV": -0.001, "conduction_edge": {"shift_eV": -0.008, "weight_kept_percent": 82, "on_the_dopant_percent": 1.8, "split_in_the_minority_spin_between": [{"shift_eV": -0.238, "weight_percent": 13}, {"shift_eV": -0.024, "weight_percent": 66}, {"shift_eV": 0.062, "weight_percent": 17}], "minority_spin_over_majority_eV": 0.003}, "valence_edge": {"shift_eV": -0.007, "weight_kept_percent": 98, "on_the_dopant_percent": 0.4, "minority_spin_over_majority_eV": 0.006}, "impurity_bands_in_the_gap": [{"spin": "majority", "mean_eV": 2.41, "range_eV": [2.16, 2.54], "filled_percent": 86, "on_the_dopant_percent": 29, "on_its_neighbours_percent": 38, "can_hold_electrons": 1}], "dopant's_own_levels": [{"shell": "s", "lies": "in the gap", "spin": "majority", "mean_eV": 2.41, "range_eV": [2.16, 2.54], "filled_percent": 86, "on_the_dopant_percent": 29}], "energies_looked_at_eV": [-1.2, 5.6]}, "TASK, a meta-GGA made for band gaps": {"k_mesh": "3×3×3, through Γ", "spin": "It was started with a moment, and the array's moments are all parallel. An edge's level is the two spins' mean.", "outcome": "It gives no free carriers to the host's bands. The Fermi level lies in a partly filled band of the dopant's own making.", "moment_bohr_magnetons": {"cell": 0.82, "in_the_dopant's_sphere": 0.13, "in_its_neighbours'": 0.31}, "undoped_gap_eV": 2.955, "conduction_edge": {"note": "It isn't well defined, since the dopant spreads its weight over levels that lie well apart.", "split_in_the_minority_spin_between": [{"shift_eV": -0.292, "weight_percent": 13}, {"shift_eV": -0.022, "weight_percent": 66}, {"shift_eV": 0.093, "weight_percent": 18}]}, "valence_edge": {"shift_eV": -0.004, "weight_kept_percent": 98, "on_the_dopant_percent": 0.5, "minority_spin_over_majority_eV": 0.009}, "conduction_band_at_the_level_that_one_electron_for_each_dopant_would_reach": {"slope_over_the_undoped_band's": 0.97, "at_each_pair_of_k_points": [0.99, 0.98, 0.96, 0.97], "with_only_the_seven_nearest_put_down_to_the_array": 0.97, "with_the_array's_own_slowing": 0.98, "weight_kept_percent": 77, "on_the_dopant_percent": 2.5, "mostly_in_its_shell": "s", "on_the_replaced_atom_when_undoped_percent": 0.4}, "impurity_bands_in_the_gap": [{"spin": "majority", "mean_eV": 2.62, "range_eV": [2.38, 2.74], "filled_percent": 91, "on_the_dopant_percent": 31, "on_its_neighbours_percent": 40, "can_hold_electrons": 1}], "dopant's_own_levels": [{"shell": "s", "lies": "in the gap", "spin": "majority", "mean_eV": 2.62, "range_eV": [2.38, 2.74], "filled_percent": 91, "on_the_dopant_percent": 31}, {"shell": "s", "lies": "in the conduction band", "spin": "minority", "mean_eV": 2.99, "range_eV": [2.72, 3.14], "filled_percent": 5, "on_the_dopant_percent": 28}], "energies_looked_at_eV": [-1.2, 6.2]}, "LAK, a meta-GGA made for gaps and bonding": {"k_mesh": "3×3×3, through Γ", "spin": "It was started with a moment, and the array's moments are all parallel. An edge's level is the two spins' mean.", "outcome": "It gives no free carriers.", "moment_bohr_magnetons": {"cell": 0.93, "in_the_dopant's_sphere": 0.15, "in_its_neighbours'": 0.33}, "undoped_gap_eV": 3.008, "gap_change_eV": -0.005, "conduction_edge": {"shift_eV": -0.007, "weight_kept_percent": 83, "on_the_dopant_percent": 1.8, "split_in_the_minority_spin_between": [{"shift_eV": -0.23, "weight_percent": 13}, {"shift_eV": -0.024, "weight_percent": 66}, {"shift_eV": 0.066, "weight_percent": 17}], "minority_spin_over_majority_eV": 0.004}, "valence_edge": {"shift_eV": -0.003, "weight_kept_percent": 98, "on_the_dopant_percent": 0.6, "minority_spin_over_majority_eV": 0.008}, "gap_between_the_cell's_filled_and_empty_bands_at_the_k_points_run_eV": 0.049, "impurity_bands_in_the_gap": [{"spin": "majority", "mean_eV": 2.62, "range_eV": [2.4, 2.73], "filled_percent": 96, "on_the_dopant_percent": 31, "on_its_neighbours_percent": 40, "can_hold_electrons": 1}], "dopant's_own_levels": [{"shell": "s", "lies": "in the gap", "spin": "majority", "mean_eV": 2.62, "range_eV": [2.4, 2.73], "filled_percent": 96, "on_the_dopant_percent": 31}], "energies_looked_at_eV": [-1.1, 5.9], "notes": ["The cell's own gap is narrower than that between these edges, since other states lie between them."]}, "no_result": {"HSE06": "It wasn't run in this cell."}, "agreement": "The methods agree on the number of free carriers. At the undoped lattice the gap changes by no more than 0.01 eV in r²SCAN and LAK."}, "run_times": ["PBEsol relaxation of a doped cell in VASP, 12 runs (72 atoms): 142 to 376 s each on 8 vCPUs (AMD EPYC, Intel Xeon).", "r²SCAN relaxation of a doped cell in VASP, 6 runs (72 to 256 atoms): 723 to 14,153 s each on 32 vCPUs (AMD EPYC, Intel Xeon).", "r²SCAN bands of the doped cell in VASP, 2 runs (256 atoms): 3,871 to 5,759 s each on 32 vCPUs (AMD EPYC, Intel Xeon).", "r²SCAN bands of the undoped cell in VASP (256 atoms): 2,647 s on 32 vCPUs (AMD EPYC).", "TASK bands of the doped cell in VASP (256 atoms): 8,719 s on 32 vCPUs (AMD EPYC).", "TASK bands of the undoped cell in VASP (256 atoms): 3,277 s on 32 vCPUs (AMD EPYC).", "LAK bands of the doped cell in VASP (256 atoms): 9,870 s on 32 vCPUs (AMD EPYC).", "LAK bands of the undoped cell in VASP (256 atoms): 4,668 s on 32 vCPUs (Intel Xeon).", "r²SCAN stress of the doped cell in VASP (256 atoms): 8,937 s on 32 vCPUs (AMD EPYC).", "r²SCAN stress of the undoped cell in VASP (256 atoms): 3,316 s on 32 vCPUs (AMD EPYC)."]}